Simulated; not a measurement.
{"property": "adsorption energy", "adsorbate": "EtNH2", "adsorbate_name": "ethylamine", "adsorbate_formula": "C2H7N", "surface": "bare W(110)", "series": ["Adsorption of ammonia and the primary amines, RNH2, on bare W(110), changing the group R", "Adsorption of ethyl compounds, EtX, on bare W(110), changing the head group X", "Adsorption of EtNH2 on the close-packed faces of bare metals, changing the metal", "Adsorption of EtNH2 on the metals, nitrides and oxides that meet in selective deposition, changing the surface"], "definition": "The energy of the slab with one adsorbate, less those of the relaxed clean slab and the free adsorbate, so that a negative one means binding. It has no zero-point, thermal or spin–orbit term.", "method": "Plane-wave PAW DFT, with a dipole correction and Gaussian smearing of 0.2 eV, extrapolated to none. r²SCAN+rVV10 relaxed the slabs at a cutoff of 570 eV with a Γ-centred 3×3 mesh. rev-vdW-DF2 and vdW-DF2 each relaxed the lowest structure and its references again, with no search of its own (so a looser form may be lower in it) and with the slab scaled to its own lattice, at 510 eV (570 for vdW-DF2). The free adsorbate is in a box, at Γ with 0.01 eV of smearing, relaxed from a conformer that the learned potential OrbMol chose. The DFT code's cutoffs are the middle of a smooth edge, and its single points have its search for lower electronic states. The slab's runs have no spin.", "slab": "The slab was cut from the bulk crystal, with 4 atomic layers. The lowest 2 are held at the bulk's places. Its cell has 64 W, and one adsorbate on one side, which is 0.88 per nm².", "search": "The learned potential PET-MAD with D3 and another learned potential proposed poses from 240 starts and 48 further moves. DFT took a few steps in 10 trials, and went on to relax 4. The search was for the whole molecule, and didn't look for its reactions, whose products may lie much lower. Starts were put in contact, so a barrier may lie between the gas and a structure here.", "known_errors": "Against 16 measured energies of NH₃ and small organic molecules on Cu, Ag, Au and Pt, r²SCAN+rVV10 failed our check. It missed them by 0.22 eV on average (31% of their mean), always binding too strongly, and changes between like cases by 0.22 eV (42%). The other methods' errors in the energies were 11% in rev-vdW-DF2, 34% in vdW-DF2 and 55% in RPBE (4 cases). Against the RPA on its own structures, on Cu, Ru, Mo and TiN, r²SCAN+rVV10 bound molecules more strongly by 0.42 eV on average (44%, in 38 cases), and atoms and radicals by 0.45 eV (12%, in 17). rev-vdW-DF2 did so by 21% and 13%. In 70 random cases, two searches that were at least as thorough as this one differed by over 0.05 eV in five (by up to 1.2 eV, or about 50%), and in a sixth only one of them found a minimum with the molecule whole. So a lower structure is missed in a few per cent or more. In 25 cases, 1.3 to 2 times the area moved the energy by 0.02 eV on average (1%), and 0.19 at most. On ten metallic faces two more held layers moved CO's and O's energies by 0.06 eV on average (2%), and by 0.13 at most.", "adsorption_energy_eV": {"r²SCAN+rVV10": -1.59, "rev-vdW-DF2": -1.44, "vdW-DF2": -1.11}, "agreement": "The 3 functionals agree on the sign. They span 0.48 eV, or 30% of r²SCAN+rVV10's value.", "log10_of_the_desorption_rate_per_s": {"about": "Only an estimate, which takes the binding energy for the barrier. Its prefactor of 1e16 per second is assumed, and could be off by two or three powers of ten. Each 0.1 eV of error in the energy is about another, and r²SCAN+rVV10 mostly binds too strongly, so the true rate is probably higher, and may lie outside the range. A reaction may come first.", "150 °C": {"r²SCAN+rVV10": -3, "range_over_the_functionals": [-3, 3]}, "300 °C": {"r²SCAN+rVV10": 2, "range_over_the_functionals": [2, 6]}}, "in_r²SCAN+rVV10": {"geometry": {"about": "A bond here is a distance within 0.4 Å of the sum of two covalent radii, or 0.3 Å with H.", "binding": "Its N is bonded to 1 W of the surface.", "bonds_to_the_surface": {"adsorbate N (which had bonds to 1 C and 2 H) to surface W": {"ang": [2.27], "bond_index_ICOBI": [0.4]}}, "height_of_its_lowest_N_over_the_outermost_W_ang": 2.4, "its_most_changed_bonds_free_and_adsorbed_ang": {"C–N": [[1.464, 1.485]]}, "angles_free_and_adsorbed_deg": {"at its bonded N": [[106.4, 109.8, 110.5], [105.6, 109.2, 109.3]]}, "largest_move_in_the_slab_but_for_H_ang": {"W": 0.14}, "shortest_distance_to_its_periodic_images_ang": 8.09}, "parts_of_the_energy_eV": {"straining_the_slab": 0.13, "straining_the_adsorbate": 0.02, "joining_the_two_in_those_shapes": -1.74}, "rVV10's_term_within_the_whole_eV": -0.31, "bader_charges_e": {"net_on_the_adsorbate's_atoms": 0.06, "at_its_closest_bonds_before_and_after": {"adsorbate N (which had bonds to 1 C and 2 H)": [-1.04, -1.13], "surface W": [-0.06, 0.25]}}, "dipole_of_the_free_adsorbate_debye": 1.26, "work_function_clean_and_covered_eV": [4.99, 3.99], "d_band_centre_of_the_clean_site_from_the_fermi_level_eV": {"W": 0.0}, "structure": {"about": "In Å, from the slab's nearest atom, with z along the outward normal.", "cell_ang": [[10.951, 0.0, 0.0], [-3.65, 10.325, 0.0], [0.0, 0.0, 28.0]], "adsorbate": ["C 0.06 -1.00 4.55", "C -0.06 -1.25 3.06", "N 0.03 0.01 2.27", "H -0.75 -0.35 4.91", "H -0.01 -1.95 5.09", "H 1.01 -0.53 4.80", "H 0.75 -1.90 2.70", "H -1.00 -1.73 2.80", "H 0.88 0.51 2.52", "H -0.74 0.62 2.53"], "nearest_atoms_of_the_slab": ["W 0.00 0.00 0.00", "W 0.92 -2.59 -0.15", "W -1.83 -2.59 -0.15", "W 2.76 0.02 -0.16", "W -0.90 2.60 -0.15", "W -2.75 -0.01 -0.15", "W 1.84 2.59 -0.15", "W 3.65 -2.57 -0.13", "W -3.64 2.58 -0.13", "W 1.83 -5.16 -0.13"]}}, "as_the_other_functionals_relaxed_it": {"rev-vdW-DF2": {"lattice_longer_by_percent": 0.3, "bond_from_its_N_to_W_ang": 2.28}, "vdW-DF2": {"lattice_longer_by_percent": 2.7, "bond_from_its_N_to_W_ang": 2.37}}, "orbital_levels_from_the_vacuum_eV": {"about": "An empty level within 1.2 eV of the vacuum is left out.", "r²SCAN+rVV10": {"free_adsorbate": {"highest_filled": -5.68}}}, "runs_below": "They are those on the slab with its adsorbate, and any that ran out of memory. The references' had like inputs, and are left out with their warnings. The first steps were stopped after six on purpose, which the DFT code can call a failure.", "run_times": ["relaxations with a learned potential, and not DFT (74 atoms): 26 s on one shared H100.", "search for poses with the learned potential PET-MAD-S 1.6.0 and D3 (74 atoms): 468 s on 16 vCPUs (AMD EPYC).", "r²SCAN+rVV10 first steps from several poses in the DFT code, 3 runs (74 atoms): 1,654 to 3,311 s each on 8 vCPUs (Intel Xeon).", "r²SCAN+rVV10 relaxation, 4 runs (74 atoms): 188 to 371 s each on 8 vCPUs (AMD EPYC).", "run in the DFT code that needed more memory, 2 runs: 329 to 384 s each on 8 vCPUs (AMD EPYC).", "r²SCAN+rVV10 single point (74 atoms): 841 s on 16 vCPUs (Intel Xeon).", "r²SCAN+rVV10 single point, 3 runs (74 atoms): 283 to 384 s each on 8 vCPUs (AMD EPYC).", "rev-vdW-DF2 relaxation (74 atoms): 837 s on 8 vCPUs (Intel Xeon).", "rev-vdW-DF2 single point (74 atoms): 207 s on 8 vCPUs (Intel Xeon).", "vdW-DF2 relaxation (74 atoms): 944 s on 8 vCPUs (AMD EPYC).", "vdW-DF2 single point (74 atoms): 60 s on 16 vCPUs (AMD EPYC)."]}